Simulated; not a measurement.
{"formula": "In4Sn3O12", "space_group": "P1", "property": "elastic stiffness", "method": {"name": "r²SCAN, from the stresses under strains of about 1% with the atoms relaxed, at 0 K", "program": "dft", "known_error": "In our tests of r²SCAN on semiconductors and insulators without moments, the bulk modulus was typically 6% from the measured one (167 crystals), and the shear modulus 4%, mostly too high (57)."}, "notes": ["The constants are the independent ones, in Voigt's notation, with x along a and y in the plane of a and b.", "The first three moduli are a polycrystal's, as Hill's means of Reuss's and Voigt's bounds, and they give the sound speeds and the Debye temperature. The hydrostatic bulk modulus is a single crystal's, in the limit of zero pressure. The minimum conductivity is Cahill's estimate of what vibrations alone would carry in the same solid fully disordered, at high temperature, and isn't the crystal's.", "An elastically stable crystal can still have unstable vibrations.", "The values leave out spin–orbit coupling.", "The remaining notes are on the crystal's structure and ground state.", "The gap of an oxide of Zn, Cd, In or tetravalent Sn in r²SCAN is often half the real one."], "structure": {"cell": {"a": 6.184, "b": 6.242, "c": 6.273, "alpha": 99.47, "beta": 99.46, "gamma": 99.46}, "sites": [["In", "1a", 0, 0, 0], ["In", "1a", 0.0924, 0.5525, 0.2547], ["In", "1a", 0.5343, 0.2897, 0.18], ["In", "1a", 0.7058, 0.8153, 0.4666], ["Sn", "1a", 0.2558, 0.0831, 0.5444], ["Sn", "1a", 0.3968, 0.6902, 0.8627], ["Sn", "1a", 0.7922, 0.3746, 0.7243], ["O", "1a", 0.0781, 0.5859, 0.9063], ["O", "1a", 0.2159, 0.2647, 0.294], ["O", "1a", 0.3022, 0.7595, 0.5544], ["O", "1a", 0.3403, 0.0032, 0.9568], ["O", "1a", 0.4521, 0.373, 0.7511], ["O", "1a", 0.478, 0.6252, 0.1739], ["O", "1a", 0.574, 0.105, 0.4609], ["O", "1a", 0.7147, 0.7684, 0.8058], ["O", "1a", 0.8106, 0.2736, 0.0248], ["O", "1a", 0.8144, 0.4975, 0.4479], ["O", "1a", 0.9856, 0.1179, 0.6822], ["O", "1a", 0.9841, 0.8667, 0.2874]], "relaxed_in": "r²SCAN", "starting_structure": "a calculated one from the Materials Project"}, "values": {"bulk_modulus_GPa": 181, "shear_modulus_GPa": 66.9, "young_modulus_GPa": 179, "poisson_ratio": 0.34, "elastically_stable": true, "elastic_constants_GPa": {"C11": 271, "C12": 153, "C13": 149, "C22": 259, "C23": 126, "C33": 251, "C44": 72.1, "C55": 88.0, "C66": 82.3, "C14": -10.4, "C15": 16.1, "C16": -4.3, "C24": -4.9, "C25": -10.8, "C26": 31.0, "C34": 24.2, "C35": 0.5, "C36": -21.4, "C45": -14.5, "C46": -4.1, "C56": -3.8}, "density_g_per_cm3": 7.24, "hydrostatic_bulk_modulus_GPa": 180, "bulk_modulus_bounds_GPa": [180, 182], "shear_modulus_bounds_GPa": [61.8, 72.0], "universal_anisotropy_index": 0.83, "bulk_over_shear_modulus": 2.71, "young_moduli_along_x_y_z_GPa": [143, 140, 138], "linear_compressibilities_along_x_y_z_per_TPa": [1.33, 1.99, 2.23], "longitudinal_sound_speed_km_per_s": 6.11, "transverse_sound_speed_km_per_s": 3.04, "mean_sound_speed_km_per_s": 3.41, "debye_temperature_K": 442, "minimum_lattice_thermal_conductivity_W_per_m_K": 1.3}, "measured": ["Measured on In4Sn3O12 (rhombohedral, fluorite-related, R-3): density 7.3 g/cm³ (theoretical (X-ray) density)."], "ground_state": {"method": "r²SCAN", "program": "dft", "energy_above_hull_meV_per_atom": 40, "magnetic_order": "none"}, "run_times": {"this_property": ["r²SCAN relaxation in a fixed cell for the elastic constants, 13 runs (19 atoms, 96 k-points): from 17 s (1 step) to 42 s (5 steps) on 16 vCPUs (AMD EPYC), summing to 6.5 min."]}}